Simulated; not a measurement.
{"material": "Ta on β-Ga₂O₃(100)", "family": "contacts to zinc oxide and gallium oxide", "design": {"semiconductor": "beta-Ga2O3", "face": "(100)", "contact": "Ta"}, "name": "Ta on β-Ga₂O₃(100)", "semiconductor": "beta-Ga2O3", "semiconductor_face": "(100)", "contact": "Ta", "contact_structure": "bcc", "contact_space_group": "Im-3m", "spin": "none, so any magnetic order is left out", "terminating_element": null, "segregated_element": null, "method": "Periodic cells of alternating semiconductor and contact, each with two interfaces and its own orientation of the contact, which takes the strain. The learned potential PET-MAD chose each cell's endings and arrangement. The DFT code then relaxed all but the semiconductor's middle in r²SCAN (PAW, 480 eV). A barrier joins r²SCAN's Fermi level to the bulk's HSE06 band edges through the electrostatic potential in that middle. It and the interface energy are means of the cell's two interfaces. The interface energy is against the bulk semiconductor and the strained contact, whose strain energy is the learned potential's, at the chemical potentials given, which are in the middle of any range that is left free, and against the pure element for any added atoms. That with no reservoir has each cell at the potentials that favour it least, of those that the two crystals allow. A relaxation has settled once its forces are under 0.12 eV/Å and the next step promises under 0.03 eV, or once they are under 0.35 eV/Å and two steps have gained under 0.03 eV.", "check_against_measurements": {"summary": "This method failed its comparison with measurements on such contacts. Against published electron barriers of 28 contacts on ZnO and β-Ga₂O₃, it was 0.57 eV off (root mean square), and 0.28 eV too low on average. The difference between two contacts was 0.75 eV off, which is worse than the 0.25 eV of predicting none, as it makes barriers vary with the metal far more than measured ones do. Compounds and interface energies are unchecked. That comparison came before the search was made to favour stoichiometric faces, and a rerun of most of its cases was still worse than predicting none. The calculated gaps of ZnO and β-Ga₂O₃ are only 2.50 and 4.19 eV, against a measured 3.35 (as quoted in Allen's thesis, University of Canterbury, 2008) and 4.88 (as quoted by Mock et al., Physical Review B 96, 245205, 2017), so hole barriers are probably too low. So these values are this method's, and aren't known to be a real contact's.", "properties": {}}, "notes": ["every interface is clean and at 0 K; the search lets the outer 3 to 4 Å of each crystal mix, which for a reactive metal can take up most or all of the contact, as that may be only 11 Å thick", "the search is short and can miss the lowest arrangement, and the barriers have no image lowering or band bending", "the k-mesh is shifted to leave out the zone's centre, so states at a band's very edge aren't sampled; a negative barrier means that the Fermi level lies in the band, and its size is rough", "in choosing the cells, any more or less O than a stoichiometric face has was priced at whichever end of the semiconductor's range of chemical potentials favours it least"], "caution": "Some of these results are doubtful; see the notes after them.", "electron_barrier_eV": 0.14, "hole_barrier_eV": 4.05, "hse06_band_gap_eV": 4.19, "interface_energy_J_per_m2": -1.61, "interface_energy_with_no_reservoir_J_per_m2": 0.1, "values_are": "means over the cells", "cells_without_a_result": 0, "barrier_standard_error_eV": 0.19, "barrier_standard_error_is": "from the 0.27 eV by which such a contact's cells usually scatter", "chemical_potentials_against_the_elements_eV": {"Ga": -2.61, "O": -1.74, "Ta": 0.0}, "cells": [{"contact_face": "(211)", "contact_strains_percent": [1.5, -2.5], "area_angstrom2": 52.9, "formula": "Ga51O85Ta39", "electron_barrier_eV": 0.27, "hole_barrier_eV": 3.92, "interface_energy_J_per_m2": -2.21, "rough_electron_barriers_at_the_semiconductors_upper_and_lower_faces_from_the_field_in_its_middle_eV": [0.62, -0.08], "k_mesh": [6, 4, 1], "largest_force_eV_per_angstrom": 0.063, "relaxation_settled": true, "thickest_mixed_layer_angstrom": 1.8, "contact_atoms": 39, "contact_atoms_over_3.6_angstrom_from_the_semiconductors": 19, "structure_from_the_learned_potential": {"lattice_angstrom": [[0.0, 5.808, 0.0], [-9.115, 0.0, 0.0], [2.409, 2.306, 40.438]], "species": ["Ta", "Ta", "Ta", "Ta", "Ta", "Ta", "Ta", "Ta", "O", "Ga", "Ta", "Ta", "O", "O", "O", "O", "Ta", "O", "O", "O", "O", "O", "O", "Ga", "O", "O", "Ga", "Ga", "Ga", "Ga", "Ga", "O", "O", "O", "O", "O", "O", "Ga", "Ga", "Ga", "Ga", "Ga", "Ga", "O", "O", "O", "O", "O", "O", "O", "O", "O", "O", "O", "O", "Ga", "Ga", "Ga", "Ga", "Ga", "Ga", "O", "O", "O", "O", "O", "O", "Ga", "Ga", "Ga", "Ga", "Ga", "Ga", "O", "O", "O", "O", "O", "O", "O", "O", "O", "O", "O", "O", "Ga", "Ga", "Ga", "Ga", "Ga", "Ga", "O", "O", "O", "O", "O", "O", "Ga", "Ga", "Ga", "Ga", "Ga", "Ga", "O", "O", "O", "O", "O", "O", "O", "O", "O", "O", "O", "O", "Ga", "Ga", "Ga", "Ga", "Ga", "Ga", "O", "O", "O", "O", "O", "O", "Ga", "Ga", "Ga", "Ga", "Ga", "O", "O", "O", "O", "Ga", "O", "O", "O", "O", "Ta", "O", "Ga", "O", "O", "O", "Ta", "Ta", "Ta", "Ga", "Ta", "Ta", "Ta", "Ta", "Ta", "Ta", "Ta", "Ta", "Ta", "Ta", "Ta", "Ta", "Ta", "Ta", "Ta", "Ta", "Ta", "Ta", "Ta", "Ta", "Ta", "Ta", "Ta", "Ta"], "cartesian_positions_angstrom": [[-6.088, 4.618, -16.461], [-1.579, 4.769, -16.475], [-1.55, 1.865, -16.408], [-6.114, 1.742, -16.379], [-8.46, 0.046, -15.237], [-8.512, 3.02, -15.167], [-3.703, 2.938, -15.065], [-3.727, -0.003, -15.052], [-7.231, 1.558, -14.612], [-5.53, 1.54, -13.597], [-1.511, 4.352, -13.557], [-1.422, 1.417, -13.486], [-2.849, 0.018, -13.19], [-2.853, 2.881, -13.13], [-9.08, 5.774, -13.15], [-9.1, 2.973, -13.108], [-7.288, 4.557, -12.938], [-6.186, 3.032, -12.656], [-6.109, 0.083, -12.611], [-1.47, 1.584, -11.188], [-1.53, 4.206, -11.169], [-4.465, 1.555, -11.024], [-7.842, 4.394, -11.007], [-3.064, 2.898, -10.856], [-4.527, 4.118, -10.884], [-7.612, 1.736, -10.842], [-0.006, 2.894, -10.759], [-5.943, 2.748, -10.744], [-1.528, -0.016, -10.114], [-4.534, 5.758, -10.083], [-7.629, 0.137, -9.932], [-3.004, 0.024, -9.052], [-6.055, 0.051, -9.037], [-0.079, 0.08, -9.004], [-2.985, 2.859, -8.929], [-0.034, 2.954, -8.88], [-6.072, 2.918, -8.875], [-4.518, 2.928, -7.871], [-7.602, 2.94, -7.838], [-1.529, 2.935, -7.803], [-3.035, 5.76, -7.054], [-6.062, 5.754, -7.055], [-0.018, 5.755, -7.028], [-4.539, 4.547, -7.036], [-7.601, 4.569, -7.033], [-1.529, 4.546, -6.964], [-4.543, 1.342, -6.915], [-7.605, 1.342, -6.917], [-1.522, 1.338, -6.88], [-3.046, 0.154, -5.068], [0.008, 0.155, -5.065], [-6.074, 0.15, -5.083], [-3.038, 2.77, -4.931], [0.0, 2.77, -4.931], [-6.076, 2.77, -4.931], [-1.519, 1.561, -4.864], [-7.596, 1.561, -4.864], [-4.557, 1.561, -4.864], [-3.038, 4.38, -4.054], [0.0, 4.38, -4.054], [-6.076, 4.38, -4.054], [-1.519, 4.423, -3.02], [-7.596, 4.423, -3.02], [-4.557, 4.423, -3.02], [-1.519, 1.426, -2.931], [-7.596, 1.426, -2.931], [-4.557, 1.426, -2.931], [0.0, 1.469, -1.897], [-6.076, 1.469, -1.897], [-3.038, 1.469, -1.897], [-1.519, 4.288, -1.087], [-7.596, 4.288, -1.087], [-4.557, 4.288, -1.087], [0.0, 3.079, -1.02], [-6.076, 3.079, -1.02], [-3.038, 3.079, -1.02], [0.0, 5.69, -0.913], [-6.076, 5.69, -0.913], [-3.038, 5.69, -0.913], [-1.519, 4.504, 0.913], [-7.596, 4.504, 0.913], [-4.557, 4.504, 0.913], [-1.519, 1.308, 1.02], [-7.596, 1.308, 1.02], [-4.557, 1.308, 1.02], [0.0, 0.099, 1.087], [-6.076, 0.099, 1.087], [-3.038, 0.099, 1.087], [-1.519, 2.918, 1.897], [-7.596, 2.918, 1.897], [-4.557, 2.918, 1.897], [0.0, 2.961, 2.931], [-6.076, 2.961, 2.931], [-3.038, 2.961, 2.931], [0.0, 5.772, 3.02], [-6.076, 5.772, 3.02], [-3.038, 5.772, 3.02], [-7.596, 0.006, 4.054], [-4.557, 0.006, 4.054], [-1.519, 0.006, 4.054], [0.0, 2.826, 4.864], [-6.076, 2.826, 4.864], [-3.038, 2.826, 4.864], [-7.596, 1.616, 4.931], [-4.557, 1.616, 4.931], [-1.519, 1.616, 4.931], [-7.61, 4.237, 5.073], [-4.544, 4.231, 5.058], [-1.518, 4.233, 5.062], [-6.064, 3.053, 6.872], [-3.024, 3.033, 6.907], [-0.022, 3.051, 6.907], [-6.069, 5.649, 6.957], [-3.023, 5.641, 6.997], [-0.025, 5.659, 7.036], [-4.557, 4.445, 7.027], [-1.52, 4.434, 7.044], [-7.603, 4.46, 7.048], [-6.049, 1.456, 7.796], [-2.999, 1.44, 7.86], [-0.029, 1.473, 7.882], [-7.57, 1.519, 8.83], [-4.536, 1.411, 8.875], [-1.531, 1.499, 8.998], [-4.58, 4.292, 8.979], [-7.595, 4.377, 8.994], [-1.546, 4.358, 9.058], [-3.082, 4.2, 9.997], [0.008, 4.488, 10.038], [-6.089, 4.359, 10.04], [-4.614, 1.412, 10.767], [-7.538, 1.486, 10.716], [-9.072, 0.292, 10.916], [-6.032, 2.73, 10.936], [-8.989, 2.898, 10.993], [-6.116, 0.166, 10.98], [-1.347, 1.659, 10.957], [-3.085, 2.62, 11.041], [-3.391, 5.635, 11.235], [-1.283, 1.519, 12.918], [-1.68, 4.471, 12.941], [-3.642, 4.822, 13.09], [-5.606, 4.232, 13.275], [-7.989, 2.298, 13.291], [-4.556, 0.777, 13.4], [-3.481, 3.036, 14.165], [-8.308, 5.653, 14.222], [-6.285, 0.114, 14.214], [-1.424, 2.953, 14.384], [-1.285, 0.094, 14.412], [-6.06, 3.124, 14.854], [-3.758, 1.206, 15.368], [-8.349, 4.131, 15.72], [-8.282, 1.282, 15.934], [-3.641, 4.157, 15.964], [-6.004, 5.068, 17.017], [-1.442, 2.115, 17.113], [-1.398, 5.031, 17.152], [-5.896, 2.095, 17.184], [-8.24, 3.103, 18.494], [-3.678, 3.116, 18.527], [-8.238, 0.207, 18.497], [-3.706, 0.215, 18.432], [-1.412, 4.093, 19.884], [-5.947, 4.11, 19.844], [-1.416, 1.187, 19.875], [-5.951, 1.202, 19.871], [-3.672, 5.09, 21.254], [-8.254, 5.104, 21.216], [-3.664, 2.181, 21.238], [-8.251, 2.205, 21.209], [-5.968, 0.308, 22.564], [-1.412, 0.253, 22.637], [-5.96, 3.209, 22.514], [-1.388, 3.153, 22.627]]}, "structure_relaxed_in_r2scan": {"lattice_angstrom": [[0.0, 5.808, 0.0], [-9.115, 0.0, 0.0], [2.482, 2.277, 40.437]], "species": ["Ta", "Ta", "Ta", "Ta", "Ta", "Ta", "Ta", "Ta", "O", "Ga", "Ta", "Ta", "O", "O", "O", "O", "Ta", "O", "O", "O", "O", "O", "O", "Ga", "O", "O", "Ga", "Ga", "Ga", "Ga", "Ga", "O", "O", "O", "O", "O", "O", "Ga", "Ga", "Ga", "Ga", "Ga", "Ga", "O", "O", "O", "O", "O", "O", "O", "O", "O", "O", "O", "O", "Ga", "Ga", "Ga", "Ga", "Ga", "Ga", "O", "O", "O", "O", "O", "O", "Ga", "Ga", "Ga", "Ga", "Ga", "Ga", "O", "O", "O", "O", "O", "O", "O", "O", "O", "O", "O", "O", "Ga", "Ga", "Ga", "Ga", "Ga", "Ga", "O", "O", "O", "O", "O", "O", "Ga", "Ga", "Ga", "Ga", "Ga", "Ga", "O", "O", "O", "O", "O", "O", "O", "O", "O", "O", "O", "O", "Ga", "Ga", "Ga", "Ga", "Ga", "Ga", "O", "O", "O", "O", "O", "O", "Ga", "Ga", "Ga", "Ga", "Ga", "O", "O", "O", "O", "Ga", "O", "O", "O", "O", "Ta", "O", "Ga", "O", "O", "O", "Ta", "Ta", "Ta", "Ga", "Ta", "Ta", "Ta", "Ta", "Ta", "Ta", "Ta", "Ta", "Ta", "Ta", "Ta", "Ta", "Ta", "Ta", "Ta", "Ta", "Ta", "Ta", "Ta", "Ta", "Ta", "Ta", "Ta", "Ta"], "cartesian_positions_angstrom": [[-6.104, 4.667, -16.388], [-1.578, 4.855, -16.49], [-1.568, 1.954, -16.437], [-6.138, 1.811, -16.414], [-8.469, 0.048, -15.18], [-8.5, 3.032, -15.12], [-3.721, 2.936, -15.028], [-3.71, 0.024, -15.022], [-7.215, 1.565, -14.582], [-5.548, 1.547, -13.586], [-1.473, 4.366, -13.558], [-1.4, 1.439, -13.51], [-2.816, 0.035, -13.159], [-2.821, 2.907, -13.06], [-9.087, 5.81, -13.069], [-9.106, 2.987, -12.976], [-7.317, 4.554, -12.919], [-6.192, 3.034, -12.594], [-6.122, 0.07, -12.591], [-1.479, 1.591, -11.122], [-1.526, 4.222, -11.1], [-4.468, 1.567, -10.941], [-7.818, 4.376, -10.94], [-3.053, 2.902, -10.881], [-4.519, 4.12, -10.82], [-7.614, 1.738, -10.761], [-0.009, 2.901, -10.768], [-5.948, 2.762, -10.726], [-1.533, 0.001, -10.085], [-4.538, 5.763, -10.055], [-7.632, 0.122, -9.917], [-3.008, 0.025, -9.004], [-6.061, 0.042, -8.992], [-0.077, 0.076, -8.961], [-2.984, 2.869, -8.903], [-0.033, 2.956, -8.855], [-6.07, 2.922, -8.838], [-4.511, 2.934, -7.867], [-7.606, 2.939, -7.838], [-1.529, 2.94, -7.8], [-3.034, 5.756, -7.049], [-6.063, 5.746, -7.048], [-0.017, 5.749, -7.022], [-4.54, 4.541, -6.982], [-7.601, 4.557, -6.982], [-1.529, 4.54, -6.915], [-4.544, 1.342, -6.886], [-7.604, 1.342, -6.885], [-1.522, 1.341, -6.853], [-3.046, 0.164, -5.035], [0.008, 0.163, -5.033], [-6.075, 0.158, -5.052], [-3.038, 2.77, -4.931], [0.0, 2.77, -4.931], [-6.076, 2.77, -4.931], [-1.519, 1.561, -4.864], [-7.596, 1.561, -4.864], [-4.557, 1.561, -4.864], [-3.038, 4.38, -4.054], [0.0, 4.38, -4.054], [-6.076, 4.38, -4.054], [-1.519, 4.423, -3.02], [-7.596, 4.423, -3.02], [-4.557, 4.423, -3.02], [-1.519, 1.426, -2.931], [-7.596, 1.426, -2.931], [-4.557, 1.426, -2.931], [0.0, 1.469, -1.897], [-6.076, 1.469, -1.897], [-3.038, 1.469, -1.897], [-1.519, 4.288, -1.087], [-7.596, 4.288, -1.087], [-4.557, 4.288, -1.087], [0.0, 3.079, -1.02], [-6.076, 3.079, -1.02], [-3.038, 3.079, -1.02], [0.0, 5.69, -0.913], [-6.076, 5.69, -0.913], [-3.038, 5.69, -0.913], [-1.519, 4.504, 0.913], [-7.596, 4.504, 0.913], [-4.557, 4.504, 0.913], [-1.519, 1.308, 1.02], [-7.596, 1.308, 1.02], [-4.557, 1.308, 1.02], [0.0, 0.099, 1.087], [-6.076, 0.099, 1.087], [-3.038, 0.099, 1.087], [-1.519, 2.918, 1.897], [-7.596, 2.918, 1.897], [-4.557, 2.918, 1.897], [0.0, 2.961, 2.931], [-6.076, 2.961, 2.931], [-3.038, 2.961, 2.931], [0.0, 5.772, 3.02], [-6.076, 5.772, 3.02], [-3.038, 5.772, 3.02], [-7.596, 0.006, 4.054], [-4.557, 0.006, 4.054], [-1.519, 0.006, 4.054], [0.0, 2.826, 4.864], [-6.076, 2.826, 4.864], [-3.038, 2.826, 4.864], [-7.596, 1.616, 4.931], [-4.557, 1.616, 4.931], [-1.519, 1.616, 4.931], [-7.612, 4.228, 5.037], [-4.554, 4.221, 5.022], [-1.516, 4.223, 5.027], [-6.078, 3.053, 6.85], [-3.031, 3.04, 6.866], [-0.024, 3.054, 6.886], [-6.083, 5.664, 6.919], [-3.035, 5.652, 6.924], [-0.028, 5.678, 6.998], [-4.568, 4.455, 7.013], [-1.525, 4.447, 7.034], [-7.611, 4.468, 7.039], [-6.08, 1.457, 7.816], [-3.004, 1.436, 7.827], [-0.022, 1.478, 7.911], [-7.578, 1.523, 8.861], [-4.536, 1.406, 8.832], [-1.553, 1.509, 8.957], [-4.583, 4.297, 8.93], [-7.599, 4.39, 8.958], [-1.571, 4.382, 9.003], [-3.093, 4.176, 9.966], [-0.01, 4.506, 9.996], [-6.092, 4.364, 10.011], [-4.62, 1.398, 10.73], [-7.55, 1.511, 10.821], [-9.106, 0.294, 10.874], [-5.998, 2.736, 10.87], [-9.047, 2.917, 10.904], [-6.11, 0.172, 10.918], [-1.35, 1.662, 10.968], [-3.091, 2.596, 10.994], [-3.412, 5.595, 11.202], [-1.27, 1.524, 12.905], [-1.693, 4.473, 12.99], [-3.627, 4.827, 13.064], [-5.568, 4.218, 13.257], [-7.982, 2.292, 13.307], [-4.531, 0.776, 13.397], [-3.423, 3.061, 14.165], [-8.231, 5.625, 14.23], [-6.231, 0.077, 14.267], [-1.392, 2.924, 14.412], [-1.197, 0.085, 14.42], [-5.995, 3.066, 14.823], [-3.706, 1.15, 15.341], [-8.287, 4.123, 15.762], [-8.226, 1.277, 15.928], [-3.63, 4.116, 16.0], [-5.959, 5.04, 17.069], [-1.391, 2.081, 17.128], [-1.346, 5.004, 17.134], [-5.825, 2.042, 17.177], [-8.201, 3.045, 18.512], [-3.626, 3.059, 18.55], [-8.194, 0.167, 18.518], [-3.66, 0.13, 18.417], [-1.358, 4.035, 19.875], [-5.908, 4.075, 19.842], [-1.362, 1.139, 19.873], [-5.891, 1.162, 19.873], [-3.609, 5.042, 21.259], [-8.204, 5.083, 21.23], [-3.626, 2.144, 21.288], [-8.197, 2.183, 21.209], [-5.894, 0.331, 22.596], [-1.361, 0.277, 22.672], [-5.924, 3.249, 22.538], [-1.339, 3.181, 22.666]]}}, {"contact_face": "(211)", "contact_strains_percent": [1.5, -2.5], "area_angstrom2": 52.9, "formula": "Ga45O72Ta39", "electron_barrier_eV": 0.01, "hole_barrier_eV": 4.18, "interface_energy_J_per_m2": -1.01, "depth_of_the_deepest_atom_whose_bonding_differs_from_the_bulks_angstrom": 4.1, "k_mesh": [6, 4, 1], "largest_force_eV_per_angstrom": 0.065, "relaxation_settled": true, "thickest_mixed_layer_angstrom": 1.9, "contact_atoms": 39, "contact_atoms_over_3.6_angstrom_from_the_semiconductors": 19, "structure_from_the_learned_potential": {"lattice_angstrom": [[0.0, 5.808, 0.0], [-9.115, 0.0, 0.0], [-4.115, 0.501, 37.797]], "species": ["Ta", "Ta", "Ta", "Ta", "Ta", "Ta", "Ta", "Ta", "Ta", "Ta", "Ta", "Ta", "O", "O", "O", "O", "O", "O", "Ga", "O", "O", "O", "O", "Ga", "Ga", "O", "O", "Ga", "Ga", "Ga", "Ga", "O", "O", "O", "O", "O", "O", "Ga", "Ga", "Ga", "Ga", "O", "Ga", "Ga", "O", "O", "O", "O", "O", "O", "O", "O", "O", "O", "O", "Ga", "Ga", "Ga", "Ga", "Ga", "Ga", "O", "O", "O", "O", "O", "O", "Ga", "Ga", "Ga", "Ga", "Ga", "Ga", "O", "O", "O", "O", "O", "O", "O", "O", "O", "O", "O", "O", "Ga", "Ga", "Ga", "Ga", "Ga", "Ga", "O", "O", "O", "O", "O", "O", "Ga", "Ga", "Ga", "Ga", "Ga", "Ga", "O", "O", "O", "O", "O", "O", "O", "O", "O", "Ga", "Ga", "O", "Ga", "O", "O", "Ga", "Ga", "Ga", "O", "O", "Ta", "O", "O", "O", "O", "Ta", "Ta", "Ga", "Ga", "Ta", "Ta", "Ta", "Ta", "Ta", "Ta", "Ta", "Ta", "Ta", "Ta", "Ta", "Ta", "Ta", "Ta", "Ta", "Ta", "Ta", "Ta", "Ta", "Ta", "Ta", "Ta", "Ta", "Ta"], "cartesian_positions_angstrom": [[-2.802, 0.843, -16.667], [-2.815, 3.739, -16.514], [-7.317, 0.899, -16.467], [-7.35, 3.803, -16.403], [-0.489, 2.834, -15.13], [-5.197, 2.817, -15.096], [-0.444, 5.736, -15.104], [-5.059, 5.72, -15.029], [-2.8, 1.58, -14.057], [-2.786, 4.42, -13.864], [-7.41, 1.464, -13.592], [-7.394, 4.324, -13.564], [-1.7, 0.134, -13.46], [-8.626, -0.024, -13.196], [-8.814, 2.886, -13.158], [-6.072, -0.011, -13.105], [-6.027, 2.88, -13.039], [-3.327, 2.942, -12.716], [-4.396, 0.056, -12.25], [-7.555, 1.588, -11.187], [-7.554, 4.201, -11.167], [-1.512, 4.208, -11.048], [-1.507, 1.629, -11.034], [-0.028, 2.902, -10.955], [-6.044, 2.89, -10.892], [-4.599, 1.444, -10.889], [-4.611, 4.364, -10.894], [-2.968, 2.899, -10.82], [-7.614, 0.002, -10.164], [-1.482, 0.012, -10.135], [-4.583, -0.046, -9.593], [-9.089, 0.014, -9.085], [-9.085, 2.882, -9.004], [-6.075, 2.904, -8.972], [-2.92, 0.071, -8.968], [-6.236, 0.075, -8.953], [-3.049, 2.906, -8.936], [-1.484, 2.911, -7.918], [-7.599, 2.913, -7.901], [-4.569, 2.913, -7.865], [-9.108, 5.736, -7.072], [-4.564, 4.6, -7.169], [-2.977, 5.745, -7.02], [-6.139, 5.746, -7.003], [-1.491, 4.506, -7.021], [-7.613, 4.499, -6.988], [-4.563, 1.338, -6.927], [-1.495, 1.343, -6.917], [-7.611, 1.345, -6.901], [-3.044, 0.144, -5.085], [-0.002, 0.148, -5.081], [-6.066, 0.148, -5.072], [-3.038, 2.77, -4.931], [0.0, 2.77, -4.931], [-6.076, 2.77, -4.931], [-1.519, 1.561, -4.864], [-7.596, 1.561, -4.864], [-4.557, 1.561, -4.864], [-3.038, 4.38, -4.054], [0.0, 4.38, -4.054], [-6.076, 4.38, -4.054], [-1.519, 4.423, -3.02], [-7.596, 4.423, -3.02], [-4.557, 4.423, -3.02], [-1.519, 1.426, -2.931], [-7.596, 1.426, -2.931], [-4.557, 1.426, -2.931], [0.0, 1.469, -1.897], [-6.076, 1.469, -1.897], [-3.038, 1.469, -1.897], [-1.519, 4.288, -1.087], [-7.596, 4.288, -1.087], [-4.557, 4.288, -1.087], [0.0, 3.079, -1.02], [-6.076, 3.079, -1.02], [-3.038, 3.079, -1.02], [0.0, 5.69, -0.913], [-6.076, 5.69, -0.913], [-3.038, 5.69, -0.913], [-1.519, 4.504, 0.913], [-7.596, 4.504, 0.913], [-4.557, 4.504, 0.913], [-1.519, 1.308, 1.02], [-7.596, 1.308, 1.02], [-4.557, 1.308, 1.02], [0.0, 0.099, 1.087], [-6.076, 0.099, 1.087], [-3.038, 0.099, 1.087], [-1.519, 2.918, 1.897], [-7.596, 2.918, 1.897], [-4.557, 2.918, 1.897], [0.0, 2.961, 2.931], [-6.076, 2.961, 2.931], [-3.038, 2.961, 2.931], [0.0, 5.772, 3.02], [-6.076, 5.772, 3.02], [-3.038, 5.772, 3.02], [-7.596, 0.006, 4.054], [-4.557, 0.006, 4.054], [-1.519, 0.006, 4.054], [0.0, 2.826, 4.864], [-6.076, 2.826, 4.864], [-3.038, 2.826, 4.864], [-7.596, 1.616, 4.931], [-4.557, 1.616, 4.931], [-1.519, 1.616, 4.931], [-7.58, 4.233, 5.017], [-4.568, 4.24, 5.029], [-1.53, 4.255, 5.117], [-6.081, 3.071, 6.894], [-3.09, 3.061, 6.939], [-9.065, 3.056, 6.932], [-4.573, 4.432, 6.932], [-7.6, 4.434, 6.924], [-9.039, 5.65, 7.1], [-1.492, 4.441, 7.122], [-3.126, 5.618, 7.22], [-6.087, 5.544, 7.306], [-3.481, 1.521, 7.999], [-8.776, 1.482, 8.043], [-6.152, 1.491, 8.127], [-1.514, 1.334, 8.9], [-1.378, 4.341, 9.05], [-1.826, 5.717, 10.134], [-3.201, 4.392, 11.067], [-3.207, 1.317, 11.092], [-5.915, 4.274, 11.173], [-5.909, 1.43, 11.211], [-4.528, 2.863, 11.605], [-4.659, 5.759, 11.705], [-9.119, 5.75, 11.967], [-0.078, 2.704, 12.046], [-6.942, 4.353, 12.966], [-6.937, 1.468, 12.967], [-2.299, 1.461, 13.03], [-2.291, 4.371, 13.045], [-4.626, 3.416, 14.329], [-4.631, 0.506, 14.367], [-0.082, 0.464, 14.599], [-0.072, 3.376, 14.615], [-6.903, 2.407, 15.78], [-2.36, 2.423, 15.802], [-6.909, 5.309, 15.771], [-2.362, 5.326, 15.809], [-4.632, 1.406, 17.145], [-0.078, 1.453, 17.233], [-4.634, 4.307, 17.145], [-0.081, 4.355, 17.23], [-2.367, 0.441, 18.56], [-6.898, 0.405, 18.521], [-2.37, 3.347, 18.572], [-6.897, 3.316, 18.545], [-0.096, 5.259, 19.952], [-4.617, 5.222, 19.912], [-0.102, 2.36, 19.932], [-4.6, 2.315, 19.898]]}, "structure_relaxed_in_r2scan": {"lattice_angstrom": [[0.0, 5.808, 0.0], [-9.115, 0.0, 0.0], [-4.135, 0.206, 37.834]], "species": ["Ta", "Ta", "Ta", "Ta", "Ta", "Ta", "Ta", "Ta", "Ta", "Ta", "Ta", "Ta", "O", "O", "O", "O", "O", "O", "Ga", "O", "O", "O", "O", "Ga", "Ga", "O", "O", "Ga", "Ga", "Ga", "Ga", "O", "O", "O", "O", "O", "O", "Ga", "Ga", "Ga", "Ga", "O", "Ga", "Ga", "O", "O", "O", "O", "O", "O", "O", "O", "O", "O", "O", "Ga", "Ga", "Ga", "Ga", "Ga", "Ga", "O", "O", "O", "O", "O", "O", "Ga", "Ga", "Ga", "Ga", "Ga", "Ga", "O", "O", "O", "O", "O", "O", "O", "O", "O", "O", "O", "O", "Ga", "Ga", "Ga", "Ga", "Ga", "Ga", "O", "O", "O", "O", "O", "O", "Ga", "Ga", "Ga", "Ga", "Ga", "Ga", "O", "O", "O", "O", "O", "O", "O", "O", "O", "Ga", "Ga", "O", "Ga", "O", "O", "Ga", "Ga", "Ga", "O", "O", "Ta", "O", "O", "O", "O", "Ta", "Ta", "Ga", "Ga", "Ta", "Ta", "Ta", "Ta", "Ta", "Ta", "Ta", "Ta", "Ta", "Ta", "Ta", "Ta", "Ta", "Ta", "Ta", "Ta", "Ta", "Ta", "Ta", "Ta", "Ta", "Ta", "Ta", "Ta"], "cartesian_positions_angstrom": [[-2.776, 0.928, -16.668], [-2.744, 3.814, -16.553], [-7.283, 0.924, -16.497], [-7.316, 3.828, -16.433], [-0.444, 2.88, -15.131], [-5.121, 2.883, -15.109], [-0.399, 5.79, -15.098], [-5.042, 5.791, -15.09], [-2.728, 1.594, -14.007], [-2.808, 4.456, -13.894], [-7.373, 1.481, -13.601], [-7.354, 4.348, -13.569], [-1.643, 0.107, -13.493], [-8.562, -0.002, -13.162], [-8.769, 2.908, -13.087], [-6.048, 0.013, -13.053], [-6.051, 2.899, -12.957], [-3.328, 2.968, -12.707], [-4.323, 0.144, -12.307], [-7.562, 1.604, -11.103], [-7.552, 4.222, -11.094], [-1.497, 4.224, -10.97], [-1.521, 1.668, -10.986], [-0.015, 2.921, -10.967], [-6.051, 2.903, -10.869], [-4.624, 1.472, -10.852], [-4.605, 4.278, -10.801], [-2.995, 2.968, -10.816], [-7.617, 0.016, -10.119], [-1.502, 0.047, -10.111], [-4.588, -0.032, -9.668], [-9.104, 0.038, -9.036], [-9.089, 2.896, -8.959], [-6.087, 2.886, -8.908], [-2.951, 0.057, -8.931], [-6.212, 0.045, -8.911], [-3.048, 2.897, -8.893], [-1.49, 2.918, -7.909], [-7.608, 2.917, -7.876], [-4.57, 2.916, -7.857], [-9.115, 5.737, -7.073], [-4.565, 4.561, -7.037], [-2.995, 5.733, -7.015], [-6.128, 5.731, -6.997], [-1.497, 4.506, -6.97], [-7.621, 4.502, -6.935], [-4.564, 1.335, -6.877], [-1.501, 1.343, -6.88], [-7.613, 1.338, -6.861], [-3.041, 0.155, -5.044], [-0.005, 0.159, -5.039], [-6.072, 0.158, -5.033], [-3.038, 2.77, -4.931], [0.0, 2.77, -4.931], [-6.076, 2.77, -4.931], [-1.519, 1.561, -4.864], [-7.596, 1.561, -4.864], [-4.557, 1.561, -4.864], [-3.038, 4.38, -4.054], [0.0, 4.38, -4.054], [-6.076, 4.38, -4.054], [-1.519, 4.423, -3.02], [-7.596, 4.423, -3.02], [-4.557, 4.423, -3.02], [-1.519, 1.426, -2.931], [-7.596, 1.426, -2.931], [-4.557, 1.426, -2.931], [0.0, 1.469, -1.897], [-6.076, 1.469, -1.897], [-3.038, 1.469, -1.897], [-1.519, 4.288, -1.087], [-7.596, 4.288, -1.087], [-4.557, 4.288, -1.087], [0.0, 3.079, -1.02], [-6.076, 3.079, -1.02], [-3.038, 3.079, -1.02], [0.0, 5.69, -0.913], [-6.076, 5.69, -0.913], [-3.038, 5.69, -0.913], [-1.519, 4.504, 0.913], [-7.596, 4.504, 0.913], [-4.557, 4.504, 0.913], [-1.519, 1.308, 1.02], [-7.596, 1.308, 1.02], [-4.557, 1.308, 1.02], [0.0, 0.099, 1.087], [-6.076, 0.099, 1.087], [-3.038, 0.099, 1.087], [-1.519, 2.918, 1.897], [-7.596, 2.918, 1.897], [-4.557, 2.918, 1.897], [0.0, 2.961, 2.931], [-6.076, 2.961, 2.931], [-3.038, 2.961, 2.931], [0.0, 5.772, 3.02], [-6.076, 5.772, 3.02], [-3.038, 5.772, 3.02], [-7.596, 0.006, 4.054], [-4.557, 0.006, 4.054], [-1.519, 0.006, 4.054], [0.0, 2.826, 4.864], [-6.076, 2.826, 4.864], [-3.038, 2.826, 4.864], [-7.596, 1.616, 4.931], [-4.557, 1.616, 4.931], [-1.519, 1.616, 4.931], [-7.58, 4.23, 4.997], [-4.578, 4.23, 4.994], [-1.52, 4.242, 5.075], [-6.081, 3.076, 6.862], [-3.093, 3.073, 6.898], [-9.068, 3.069, 6.907], [-4.571, 4.437, 6.914], [-7.599, 4.436, 6.923], [-9.032, 5.66, 7.058], [-1.503, 4.47, 7.13], [-3.127, 5.643, 7.075], [-6.083, 5.54, 7.308], [-3.403, 1.501, 7.973], [-8.812, 1.482, 8.033], [-6.139, 1.5, 8.13], [-1.531, 1.364, 8.833], [-1.456, 4.404, 9.011], [-1.833, 5.774, 10.163], [-3.222, 4.472, 11.065], [-3.242, 1.358, 11.058], [-5.878, 4.322, 11.158], [-5.889, 1.486, 11.198], [-4.54, 2.91, 11.634], [-4.673, 5.809, 11.718], [-9.122, 5.715, 11.986], [-0.071, 2.704, 12.063], [-6.926, 4.378, 13.013], [-6.918, 1.491, 13.032], [-2.311, 1.496, 13.034], [-2.301, 4.387, 13.051], [-4.62, 3.509, 14.381], [-4.61, 0.601, 14.418], [-0.081, 0.547, 14.602], [-0.062, 3.45, 14.621], [-6.875, 2.457, 15.81], [-2.351, 2.447, 15.777], [-6.893, 5.356, 15.792], [-2.348, 5.346, 15.79], [-4.599, 1.391, 17.193], [-0.069, 1.408, 17.241], [-4.598, 4.301, 17.187], [-0.059, 4.312, 17.238], [-2.345, 0.314, 18.565], [-6.857, 0.318, 18.544], [-2.348, 3.229, 18.575], [-6.85, 3.236, 18.592], [-0.063, 5.082, 19.991], [-4.57, 5.076, 19.962], [-0.08, 2.189, 19.966], [-4.579, 2.177, 19.965]]}}], "notes_on_the_results": {"notes": ["in cells 1 and 2 one or more of the contact's atoms have at least four O neighbours, as in their oxide, which the mixed layer's thickness can miss; the barrier is that of this reacted interface", "in cells 1 and 2 the two interfaces together hold much more O than the semiconductor's formula gives, as the search could add and remove atoms; a real contact with less O to draw on could have another barrier", "at electron barriers under 0.31 eV the Fermi level is inside r²SCAN's own conduction band, whose electrons may hold the barrier up", "in all of its cells the two crystals have mixed, so the interface isn't abrupt: the barrier there is that of the mixed layer found, and not of the contact's own crystal and face, and the interface energy includes the heat of that reaction, as far as this thin cell and short search let it go", "the search could add or remove atoms at the chemical potentials given, as if from a reservoir, and the interface energy includes what that gained; had the two crystals been their only source, with pure elements left over, the same cells would give 0.10 J/m², or less if those elements reacted in turn", "the valence edge is the highest level on the k-mesh, without spin–orbit coupling, so the gap and the hole barrier may be a little over this method's converged values"]}, "run_times": ["structure search with the learned potential PET-MAD, 5 runs (156 to 230 atoms): 495 to 1,372 s each on 16 vCPUs (AMD EPYC, Intel Xeon).", "r²SCAN relaxation, 2 runs (156 to 175 atoms): 376 to 404 s each on 16 vCPUs (AMD EPYC).", "r²SCAN single point (175 atoms): 1,724 s on 16 vCPUs (AMD EPYC).", "r²SCAN single point (156 atoms): 296 s on 16 vCPUs (AMD EPYC)."]}